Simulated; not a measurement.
{"formula": "Ba3Sr3As2P4", "space_group": "P-62m", "property": "electric field gradients and quadrupole couplings", "method": {"name": "r²SCAN+rVV10", "program": "dft", "known_error": "In our tests on 74 crystals, 83 quadrupole couplings of various elements lay typically 10% from the measured ones, and within 25% four times in five, though small ones can be far off."}, "notes": ["The gradients are for atoms at rest. Vzz is the tensor's principal value of largest size. A coupling is the size of eQVzz/h, for the isotope's tabulated quadrupole moment Q (Stone, IAEA, INDC(NDS)-0833, 2021)."], "caution": "The crystal's structure or ground state is in some doubt; see the notes after the results.", "structure": {"cell": {"a": 8.446, "c": 6.173}, "sites": [["Ba", "3f", 0.3123, 0, 0], ["Sr", "3g", 0.6407, 0, 0.5], ["As", "2e", 0, 0, 0.3035], ["P", "4h", "1/3", "2/3", 0.1918]], "relaxed_in": "r²SCAN+rVV10", "starting_structure": "a calculated one from the Open Quantum Materials Database"}, "values": {"sites": {"Ba": {"Vzz_1e21_V_per_m2": -1.43, "asymmetry": 0.16, "isotope": "137Ba", "quadrupole_coupling_size_MHz": 8.18, "highest_NQR_line_MHz": 4.11}, "Sr": {"Vzz_1e21_V_per_m2": -2.31, "asymmetry": 0.29, "isotope": "87Sr", "quadrupole_coupling_size_MHz": 17.0, "highest_NQR_line_MHz": 2.82}, "As": {"Vzz_1e21_V_per_m2": 26.2, "asymmetry": 0.0, "Vzz_axis": "along c (towards a neighbouring As)", "isotope": "75As", "quadrupole_coupling_size_MHz": 197, "highest_NQR_line_MHz": 98.5}, "P": {"Vzz_1e21_V_per_m2": 12.9, "asymmetry": 0.0}}}, "ground_state": {"method": "r²SCAN+rVV10", "program": "dft", "energy_above_hull_meV_per_atom": 81, "magnetic_order": "none"}, "notes_on_the_results": {"notes": ["By Löwdin's projections, As's p orbital along the axis of Vzz holds 0.96 electrons, and the two across it 1.44 each on average. These counts move charge from anions to cations, so they compare only between sites with like neighbours, and to about 0.03 electron. In our tests such counts followed large changes of a gradient, but not always those of about 10%.", "The remaining notes are on the crystal's structure and ground state.", "At its size, the gap in r²SCAN+rVV10 is typically 20 to 40% too narrow, by our tests, and can be under half the real one."]}, "run_times": {"this_property": ["r²SCAN+rVV10 single point with electric field gradients (12 atoms, 150 k-points): 39 s on 4 vCPUs (AMD EPYC).", "r²SCAN+rVV10 single point (12 atoms, 150 k-points): 38 s on 4 vCPUs (AMD EPYC).", "Together these used 5.1 vCPU-minutes."]}}